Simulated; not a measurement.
{"formula": "La6As5Se", "space_group": "C2/m", "property": "relaxed structure and formation energy", "method": {"name": "r²SCAN+rVV10", "program": "dft"}, "notes": ["A learned potential took the relaxation's first steps, and DFT finished it. No distortion of lower symmetry was looked for, except any that an order of spins or orbitals brings, so the crystal may be unstable against one.", "The hull is built from a list of measured and predicted phases of these elements, in the same method. Most of those were relaxed by a learned potential and then loosely by DFT, which in a few left the potential's cell as it was.", "The states at the Fermi level are averaged over about 0.1 eV.", "A label such as La1 counts that element's sites, in the structure's order.", "The formation energy is relative to double hcp La, grey As and trigonal Se.", "Our list of phases has no other structure of this formula, so none was compared."], "structure": {"cell": {"a": 7.541, "b": 13.068, "c": 7.54, "beta": 109.47}, "sites": [["La", "4i", 0.2466, 0, 0.7529], ["La", "8j", 0.2469, 0.1689, 0.2474], ["As", "2a", 0, 0, 0], ["As", "4g", 0, 0.3345, 0], ["As", "4h", 0, 0.1669, 0.5], ["Se", "2d", 0, 0.5, 0.5]], "relaxed_in": "r²SCAN+rVV10", "before_relaxation": {"source": "a calculated one from the Alexandria database", "space_group": "C2/m", "cell": {"a": 7.561, "b": 13.094, "c": 7.564, "beta": 109.45}, "sites": [["La", "4i", 0.2467, 0, 0.7528], ["La", "8j", 0.247, 0.1687, 0.2475], ["As", "2a", 0, 0, 0], ["As", "4g", 0, 0.3343, 0], ["As", "4h", 0, 0.167, 0.5], ["Se", "2d", 0, 0.5, 0.5]]}}, "values": {"formation_energy_eV_per_atom": -1.949, "energy_above_hull_meV_per_atom": 0, "cohesive_energy_eV_per_atom": 5.56, "band_gap_eV": 0.0, "states_at_fermi_level_per_eV_per_atom": 0.21, "unenhanced_sommerfeld_coefficient_mJ_per_K2_per_mol_of_atoms": 0.49, "density_g_per_cm3": 6.1, "volume_Å3_per_atom": 29.19, "magnetic_order": "none", "dimensions_of_bonding": 3, "is_polar": false, "nearest_neighbours_Å": {"La–As": 3.04, "La–Se": 3.12}, "neighbours": {"La1": "5 As (1 at 3.04, 2 at 3.07 and 2 at 3.08 Å) and 1 Se at 3.12 Å [LaAs₅Se octahedron]", "La2": "5 As (1 at 3.05, 1 at 3.07 and 3 at 3.08 Å) and 1 Se at 3.12 Å [LaAs₅Se octahedron]", "As1": "6 La (2 at 3.04 and 4 at 3.08 Å)", "As2": "6 La (2 at 3.05, 2 at 3.07 and 2 at 3.08 Å)", "As3": "6 La (2 at 3.07 and 4 at 3.08 Å)", "Se": "6 La at 3.12 Å"}, "lowest_mixture_of_other_formulas": [{"formula": "La5As4Se", "space_group": "C2/m", "share_of_atoms": 0.833, "formation_energy_eV_per_atom": -1.966, "structure_is_by_analogy": true}, {"formula": "LaAs", "space_group": "Fm-3m", "share_of_atoms": 0.167, "formation_energy_eV_per_atom": -1.834, "structure_is_from": "the Materials Project"}], "energy_above_that_mixture_meV_per_atom": -5}, "notes_on_the_results": {"notes": ["Through its 5 As and 1 Se, each La shares edges with 12 La, and corners with 6 La (La–As/Se–La 178 to 180°).", "The relaxed crystal is itself among the listed phases, one from Alexandria.", "No lower state came from starting with parallel spins."], "on_the_method": {"known_error": "On compounds with a large volume per atom in our tests, it missed measured formation enthalpies by 0.06 eV per atom and volumes by 1.7% on average. Its competing phases and elements may have used any of our builds. Put on one zero, their energies agreed within 0.13 meV per atom in nine of ten, but about one magnetic run in fifty ended in another state."}}, "run_times": {"relaxation_and_ground_state": ["The learned potential PET-MAD, first guess at the structure, which DFT may not use (12 atoms): 20 s on 4 vCPUs (AMD EPYC).", "r²SCAN+rVV10 single point (12 atoms, 3×3×3 k-mesh, spin-polarised): 17 s on 4 vCPUs (AMD EPYC).", "r²SCAN+rVV10 single point, 4 runs (12 atoms): from 7 s (96 k-points, light settings) to 18 s (294 k-points) on 16 vCPUs (AMD EPYC), summing to 45 s.", "r²SCAN+rVV10 relaxation (12 atoms, 5×5×5 k-mesh, 4 steps): 15 s on 16 vCPUs (AMD EPYC).", "r²SCAN+rVV10 single point with band energies (12 atoms, 135 k-points, bands at 211 k-points): 25 s on 16 vCPUs (AMD EPYC).", "Together these used 25 vCPU-minutes."]}}